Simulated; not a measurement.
{"material": "HfO2 with Si on 6.25% of the cation sites and uncompensated vacancies on 1.56% of the O sites, stress-free", "series": ["HfO2 with 2 Si on cation sites and n uncompensated anion vacancies, in a cell of 32 formula units, stress-free: the number n changes", "Fluorite oxides with 2 Si on cation sites and 1 uncompensated anion vacancy, in a cell of 32 formula units, stress-free: the host changes", "HfO2 with n Si on cation sites and 1 uncompensated anion vacancy, in a cell of 32 formula units, stress-free: the number n changes", "HfO2 with 2 X on cation sites and 1 uncompensated anion vacancy, in a cell of 32 formula units, stress-free: the element X changes"], "method": "Plane-wave PAW DFT in our DFT code, with static nuclei, in a neutral periodic cell of 32 formula units, Hf30Si2O63. Structures were searched with the learned potential PET-MAD, which also proposed the steps, and relaxed on r²SCAN+rVV10's forces at the k-point (¼, ¼, ¼). Values in r²SCAN, PBEsol and LDA are each relaxed again in that functional, on its own lattice, and HSE06's are single points on the r²SCAN+rVV10 structures. Energies, gaps and charges are taken on four k-points that include Γ, after a search for lower electronic states, which also tries spin in the main method, and in the others if the gap is narrow. A gap is between the last filled and the first empty level there, a defect's included. The smooth cutoff is centred at 570 eV, or 510 eV in HSE06. The cell's edges are free and its angles held. The polar phase's long axis is a, its polar and spacer layers alternate along b, and its polar axis is c. Space groups are those of the pure oxides. The starting state was tested for a plateau by relaxing its atoms further, towards 0.001 eV/Å, and then its cell if they moved, and any fall of over 0.5 meV per formula unit was kept. The reversed states and any minimum on a route weren't tested so. The cations are in one fixed quasi-random arrangement. Coordinations are Hoppe's effective ones, with their weighted bond lengths. The dopants' and vacancies' sites aren't searched again in the reversed state, so it can differ in energy. Uniform reversal is a climbing elastic band on which the rows of anions along c are held in step, as is the ions' net shift along a and b. The atoms are otherwise free. A barrier is its top over the starting state. That top wasn't tested for a second unstable direction, so a lower way may lie beside it. The polarisation is half the charge that a reversal moves along c, by Berry phases. Those phases, and the images' and the reversed state's energies, are at (¼, ¼, ¼). The steepest slope is the field along c at which the band's own path would run downhill throughout. Nothing is relaxed in a field, so it only estimates the intrinsic coercive field. Real films switch by nuclei and moving walls, at lower fields.", "known_errors": ["The checks against measurements give mean differences, for r²SCAN+rVV10 unless another method is named. Our marks were set beforehand. A value's is in brackets, and changes between compositions or stresses have to be within 50% of their size, with 80% going the right way.", "The polarisation by the tetragonal route, against spontaneous ones inferred from Y-doped HfO2 films: 12% off on 3 values (mark 20%). This met our marks.", "That polarisation, against √3 times the remanent one of (111) HfO2 films with Ce, Y or Zr: 2.1 times as large on 5 values (mark 20%); the changes are 46% off; 2 of 2 go the right way. This missed our marks. A remanent value counts only the part of a film that is polar and switches.", "The steepest slope of a uniform reversal's energy against its polarisation, on the route where it's least, against the coercive fields along c of (111) HfO2 films with Ce, Y or Zr: 7.7 times as large on 5 values (mark 50%). This missed our marks. Films switch by nuclei and moving walls.", "Barriers have no measured values. Other dopants weren't checked, nor the effects of vacancies or strain.", "VASP's r²SCAN+rVV10 differs by 4% on 22 barriers (of 74 meV per formula unit on average).", "In undoped crystals, on 24 barriers (of 106 meV per formula unit on average), the differences from the RPA are 5% for r²SCAN+rVV10, 7% for r²SCAN, 5% for PBEsol, 9% for LDA and 12% for HSE06.", "The free path is searched twice, the second time harder, and the lower sound one is kept. ", "Our DFT code warns that the Berry phases' mesh is coarse, but 2×2×4 k-points changed 15 polarisations by 0.3% at most.", "Another quasi-random arrangement of the dopants changed 48 uniform barriers by 11% on average, and 37 meV per formula unit at most."], "starting_state": {"r²SCAN+rVV10": {"a_b_c_A": [5.25, 4.984, 5.0], "volume_per_cation_site_A3": 32.71, "by_element": {"Si": {"coordination": 5.3, "bond_A": 1.799, "bader_charge_e": 3.3}, "Hf": {"coordination": 6.4, "bond_A": 2.119, "bader_charge_e": 2.69}, "O": {"coordination": 3.1, "bond_A": 2.082, "bader_charge_e": -1.38}}, "mean_anion_shifts_from_fluorite_A": {"tetragonal_along_a": 0.393, "polar_along_c": 0.241, "antipolar_along_c": 0.279}}, "gap_eV": {"r²SCAN+rVV10": 1.77, "HSE06": 2.46}}, "uniform_reversal": {"by the tetragonal structure": {"motion": "The threefold oxygens go back through their fluorite sites, and the same layers end polar.", "barrier_meV_per_formula_unit": {"r²SCAN+rVV10": 47.4, "PBEsol": 55.0, "LDA": 60.3, "HSE06": 40.7}, "polarisation_uC_per_cm2": {"r²SCAN+rVV10": 44.7, "r²SCAN": 42.1, "PBEsol": 45.8, "LDA": 48.9}, "steepest_slope_as_a_field_there_and_back_MV_per_cm": {"r²SCAN+rVV10": [12.0, 8.9], "r²SCAN": [12.3, 25.4], "PBEsol": [13.1, 13.6], "LDA": [14.0, 13.3]}, "reversed_state's_energy_meV_per_formula_unit": {"r²SCAN+rVV10": 31.7, "r²SCAN": 18.3, "PBEsol": 26.9, "LDA": 30.5}, "r²SCAN+rVV10": {"tetragonal_minimum": "a distorted one, in which only 57% of the Hf and Zr that could have eight bonds keep them", "anions'_mean_travel_against_the_cations_A": 0.484, "effective_charge_of_an_anion_over_that_travel_e": -1.91, "images": {"charge_switched_uC_per_cm2": [0.0, 5.2, 11.4, 26.9, 35.5, 42.5, 52.2, 63.1, 73.5, 78.4, 83.5, 89.3], "energy_meV_per_formula_unit": [0.0, 6.9, 19.5, 22.1, 15.5, 4.3, 0.0, 15.5, 39.2, 47.4, 46.0, 39.1, 31.7], "largest_force_left_eV_per_A": 0.08}}, "top": {"r²SCAN+rVV10": {"a_b_c_A": [5.263, 5.013, 5.018], "volume_per_cation_site_A3": 33.1, "by_element": {"Si": {"coordination": 4.0, "bond_A": 1.7, "bader_charge_e": 3.29}, "Hf": {"coordination": 6.1, "bond_A": 2.11, "bader_charge_e": 2.69}, "O": {"coordination": 2.9, "bond_A": 2.056, "bader_charge_e": -1.39}}, "mean_anion_shifts_from_fluorite_A": {"tetragonal_along_a": 0.378, "polar_along_c": -0.158, "antipolar_along_c": -0.169}}, "gap_eV": {"r²SCAN+rVV10": 1.93, "HSE06": 2.63}}}, "with the layers changing roles": {"motion": "The spacer layers turn polar as the polar ones turn into spacers. Halfway is the Pbcn structure, or the tetragonal one where the antipolar shift vanishes.", "barrier_meV_per_formula_unit": {"r²SCAN+rVV10": 63.1, "r²SCAN": 41.0, "PBEsol": 63.5, "HSE06": 30.5}, "HSE06_along_the_band": {"about": "The r²SCAN+rVV10 top is image 8, where the start is 0. HSE06 was run on each inner image whose r²SCAN+rVV10 energy over the start is positive and exceeds 80% of HSE06's at that top, and its highest counts as its top. Its own path wasn't relaxed.", "energy_by_image_meV_per_formula_unit": {"3": 24.5, "4": 24.8, "5": 19.5, "6": 11.3, "7": 18.5, "8": 26.8, "9": 30.5, "10": 27.1, "11": 21.2, "the band's end": 21.7}}, "another_way": "In r²SCAN+rVV10 this band keeps an antipolar shift halfway, as the Pbcn structure does. A second band to the same state, begun by the tetragonal structure, has a barrier of 50.6 meV per formula unit. So this route's other values aren't for the lowest way to that state.", "polarisation_uC_per_cm2": {"r²SCAN+rVV10": 41.7, "r²SCAN": 38.8, "PBEsol": 42.9, "LDA": 46.1}, "steepest_slope_as_a_field_there_and_back_MV_per_cm": {"r²SCAN+rVV10": [13.0, 8.8], "r²SCAN": [9.6, 5.8], "PBEsol": [12.8, 9.0]}, "reversed_state's_energy_meV_per_formula_unit": {"r²SCAN+rVV10": 26.0, "r²SCAN": 23.4, "PBEsol": 24.6, "LDA": 27.7}, "no_field": "In LDA the band takes another way, or is too irregular for one.", "antipolar_shift_near_halfway_A": {"r²SCAN+rVV10": 0.34, "r²SCAN": 0.35, "PBEsol": 0.34, "LDA": 0.02}, "r²SCAN+rVV10": {"anions'_mean_travel_against_the_cations_A": 0.448, "effective_charge_of_an_anion_over_that_travel_e": -1.93, "images": {"charge_switched_uC_per_cm2": [0.0, 7.8, 16.9, 25.1, 32.1, 37.5, 42.1, 46.4, 51.4, 58.6, 66.0, 74.7, 83.5], "energy_meV_per_formula_unit": [0.0, 8.7, 30.9, 50.4, 59.2, 60.4, 59.7, 61.4, 63.1, 59.0, 47.4, 32.8, 26.0], "largest_force_left_eV_per_A": 0.07}}, "top": {"r²SCAN+rVV10": {"a_b_c_A": [5.484, 4.935, 5.079], "volume_per_cation_site_A3": 34.37, "by_element": {"Si": {"coordination": 5.5, "bond_A": 1.806, "bader_charge_e": 3.32}, "Hf": {"coordination": 5.7, "bond_A": 2.082, "bader_charge_e": 2.69}, "O": {"coordination": 2.8, "bond_A": 2.051, "bader_charge_e": -1.39}}, "mean_anion_shifts_from_fluorite_A": {"tetragonal_along_a": 0.494, "polar_along_c": -0.039, "antipolar_along_c": 0.316}}, "gap_eV": {"r²SCAN+rVV10": 2.07, "HSE06": 2.77}}}, "across the cation planes": {"motion": "The threefold oxygens go on through a plane of cations, by the Pbcm structure. That moves charge the opposite way to the other two routes.", "barrier_meV_per_formula_unit": {"r²SCAN+rVV10": 190.7, "r²SCAN": 198.3, "PBEsol": 189.6, "LDA": 177.2, "HSE06": 212.7}, "polarisation_uC_per_cm2": {"r²SCAN+rVV10": 79.2, "r²SCAN": 81.0, "PBEsol": 78.8, "LDA": 78.0}, "steepest_slope_as_a_field_there_and_back_MV_per_cm": {"r²SCAN+rVV10": [22.0, 19.4], "r²SCAN": [21.9], "PBEsol": [22.3, 18.2], "LDA": [23.5, 18.7]}, "reversed_state's_energy_meV_per_formula_unit": {"r²SCAN+rVV10": 22.8, "r²SCAN": 20.3, "PBEsol": 12.7, "LDA": 17.6}, "r²SCAN+rVV10": {"anions'_mean_travel_against_the_cations_A": 0.792, "effective_charge_of_an_anion_over_that_travel_e": -2.08, "images": {"charge_switched_uC_per_cm2": [0.0, 7.7, 18.8, 31.1, 46.1, 62.9, 80.6, 99.2, 115.8, 130.9, 143.0, 152.3, 158.5], "energy_meV_per_formula_unit": [0.0, 9.7, 52.0, 100.8, 146.9, 179.8, 190.7, 179.2, 144.4, 99.3, 53.1, 28.1, 22.8], "largest_force_left_eV_per_A": 0.07}}, "top": {"r²SCAN+rVV10": {"a_b_c_A": [5.267, 4.916, 4.985], "volume_per_cation_site_A3": 32.27, "by_element": {"Si": {"coordination": 3.9, "bond_A": 1.672, "bader_charge_e": 3.28}, "Hf": {"coordination": 6.1, "bond_A": 2.116, "bader_charge_e": 2.67}, "O": {"coordination": 2.9, "bond_A": 2.05, "bader_charge_e": -1.38}}, "mean_anion_shifts_from_fluorite_A": {"tetragonal_along_a": 0.38, "polar_along_c": 0.644, "antipolar_along_c": 0.641}}, "gap_eV": {"r²SCAN+rVV10": 1.77, "HSE06": 2.35}}}}, "easiest_uniform_route": {"r²SCAN+rVV10": "by the tetragonal structure", "r²SCAN": "with the layers changing roles", "PBEsol": "by the tetragonal structure", "HSE06": "with the layers changing roles", "note": "r²SCAN+rVV10 counts the second band with the layers changing roles. The other methods have only the first bands."}, "lowest_free_path_found": {"no_result": "PET-MAD would relax an uncompensated vacancy as a charged one, so it searched for a free path with those filled. "}, "changes": {"from": "HfO2 with Si on 6.25% of the cation sites, stress-free", "the barrier to uniform reversal by the tetragonal structure, in meV per formula unit": {"methods_agree_on_the_sign": "yes"}, "the barrier to uniform reversal with the layers changing roles, in meV per formula unit": {"r²SCAN+rVV10": 24.9, "PBEsol": 25.4, "HSE06": 20.2, "methods_agree_on_the_sign": "yes among these, but there is no value in LDA"}, "the barrier to uniform reversal across the cation planes, in meV per formula unit": {"r²SCAN+rVV10": -0.6, "r²SCAN": -2.7, "PBEsol": -2.4, "LDA": 4.8, "HSE06": -2.8, "methods_agree_on_the_sign": "no"}, "the polarisation that reverses by the tetragonal structure, in μC/cm²": {"r²SCAN+rVV10": 2.1, "r²SCAN": 2.8, "PBEsol": 2.2, "LDA": 1.8, "methods_agree_on_the_sign": "yes"}, "the polarisation that reverses across the cation planes, in μC/cm²": {"r²SCAN+rVV10": -1.8, "r²SCAN": -2.2, "PBEsol": -1.4, "LDA": -1.0, "methods_agree_on_the_sign": "yes"}}, "r²SCAN+rVV10_structure_at_the_top_by_the_tetragonal_structure": {"cell_A": [[10.526, 0.0, 0.0], [0.0, 10.027, 0.0], [0.0, 0.0, 10.037]], "fractional_positions": {"Si": "0.0002 0.9952 0.0126; 0.2502 0.5032 0.2713", "Hf": "0.9886 0.0103 0.5311; 0.0076 0.2423 0.2639; 0.0162 0.2361 0.7829; 0.9864 0.4950 0.0236; 0.9836 0.5053 0.5272; 0.9999 0.7547 0.2714; 0.0164 0.7439 0.7815; 0.2648 0.0053 0.2769; 0.2638 0.0024 0.7784; 0.2498 0.2544 0.0387; 0.2383 0.2510 0.5202; 0.2591 0.5039 0.7808; 0.2430 0.7426 0.0328; 0.2300 0.7405 0.5194; 0.4906 0.0065 0.0275; 0.4827 0.0041 0.5311; 0.5242 0.2444 0.2786; 0.5099 0.2436 0.7812; 0.4903 0.5119 0.0325; 0.4801 0.4972 0.5224; 0.5175 0.7462 0.2766; 0.5096 0.7397 0.7750; 0.7628 0.9953 0.2755; 0.7604 0.0099 0.7816; 0.7518 0.2349 0.0103; 0.7354 0.2395 0.5297; 0.7646 0.4989 0.2756; 0.7595 0.5064 0.7743; 0.7419 0.7416 0.0272; 0.7354 0.7443 0.5338", "O": "0.1634 0.1362 0.1696; 0.1016 0.1322 0.4077; 0.1423 0.1156 0.6581; 0.0981 0.0956 0.9218; 0.0828 0.3524 0.1105; 0.1754 0.3855 0.3587; 0.0742 0.3522 0.6181; 0.1706 0.3467 0.8701; 0.1582 0.6136 0.1807; 0.0777 0.6450 0.4226; 0.1383 0.6149 0.6626; 0.1102 0.6112 0.9169; 0.0751 0.8740 0.0988; 0.1667 0.8584 0.3576; 0.0754 0.8549 0.6183; 0.1798 0.8416 0.8593; 0.4053 0.1466 0.1502; 0.3544 0.1273 0.4066; 0.3893 0.1419 0.6536; 0.3555 0.1388 0.9047; 0.3206 0.4244 0.1388; 0.4218 0.3730 0.3792; 0.3215 0.4021 0.6193; 0.4169 0.3962 0.8769; 0.4043 0.6636 0.1360; 0.3262 0.6043 0.3812; 0.3873 0.6436 0.6391; 0.3573 0.6404 0.8964; 0.3270 0.9095 0.1090; 0.4159 0.8830 0.3736; 0.3206 0.9014 0.6131; 0.4285 0.9019 0.8631; 0.6621 0.1192 0.1497; 0.6075 0.1070 0.4039; 0.6377 0.1109 0.6553; 0.6110 0.1120 0.9028; 0.5792 0.3607 0.1209; 0.6751 0.3524 0.3722; 0.5732 0.3505 0.6196; 0.6712 0.3513 0.8654; 0.6474 0.6131 0.1496; 0.5948 0.6094 0.3998; 0.6372 0.6105 0.6514; 0.6084 0.6093 0.8992; 0.5883 0.8657 0.1277; 0.6701 0.8537 0.3761; 0.5755 0.8521 0.6212; 0.6758 0.8517 0.8717; 0.9213 0.1026 0.1163; 0.8544 0.1453 0.3890; 0.8890 0.1416 0.6553; 0.8388 0.3724 0.1266; 0.9286 0.4033 0.3614; 0.8200 0.4035 0.6093; 0.9147 0.3885 0.8675; 0.9001 0.6198 0.1507; 0.8421 0.6425 0.3957; 0.8889 0.6420 0.6531; 0.8618 0.6387 0.8995; 0.8364 0.8636 0.1427; 0.9245 0.9080 0.3702; 0.8278 0.9028 0.6170; 0.9284 0.9140 0.8853"}}, "notes_on_the_results": {"doubts": ["In LDA the band with the layers changing roles settled on another way than in r²SCAN+rVV10, so its top (54.3 meV per formula unit) isn't counted as this route's barrier."]}, "run_times": ["tighter r²SCAN+rVV10 relaxations of the phases in our DFT code, 5 runs (95 atoms): 109 to 202 s each on 8 vCPUs (AMD EPYC, Intel Xeon).", "one route's r²SCAN+rVV10 relaxations and elastic bands in our DFT code, with starts and steps from PET-MAD, 5 runs (95 atoms): 1,842 to 3,625 s each on 8 vCPUs (AMD EPYC, Intel Xeon).", "a search for paths with PET-MAD, and its r²SCAN+rVV10 saddles in our DFT code, 2 runs: 1,105 to 1,381 s each on 16 vCPUs (AMD EPYC, Intel Xeon).", "r²SCAN+rVV10 single points in our DFT code, with a search for lower electronic states and Bader charges (95 atoms): 1,899 s on 16 vCPUs (AMD EPYC).", "the phases, bands and saddle relaxed again in r²SCAN, in our DFT code, with steps from PET-MAD (95 atoms): 5,216 s on 8 vCPUs (AMD EPYC).", "tighter r²SCAN relaxations of the phases in our DFT code (95 atoms): 359 s on 8 vCPUs (AMD EPYC).", "r²SCAN single points in our DFT code, with a search for lower electronic states (95 atoms): 582 s on 16 vCPUs (AMD EPYC).", "the phases, bands and saddle relaxed again in PBEsol, in our DFT code, with steps from PET-MAD (95 atoms): 3,403 s on 8 vCPUs (AMD EPYC).", "tighter PBEsol relaxations of the phases in our DFT code (95 atoms): 286 s on 8 vCPUs (Intel Xeon).", "PBEsol single points in our DFT code, with a search for lower electronic states (95 atoms): 132 s on 16 vCPUs (AMD EPYC).", "the phases, bands and saddle relaxed again in LDA, in our DFT code, with steps from PET-MAD (95 atoms): 6,212 s on 8 vCPUs (AMD EPYC).", "tighter LDA relaxations of the phases in our DFT code (95 atoms): 193 s on 8 vCPUs (AMD EPYC).", "LDA single points in our DFT code, with a search for lower electronic states (95 atoms): 108 s on 16 vCPUs (AMD EPYC).", "HSE06 single points in our DFT code, with a search for lower electronic states (95 atoms): 71 s on one H200.", "r²SCAN+rVV10 single points in our DFT code, with a search for lower electronic states and Berry phases (95 atoms): 1,687 s on 16 vCPUs (AMD EPYC).", "r²SCAN single points in our DFT code, with a search for lower electronic states and Berry phases (95 atoms): 1,506 s on 16 vCPUs (AMD EPYC).", "PBEsol single points in our DFT code, with a search for lower electronic states and Berry phases (95 atoms): 1,438 s on 16 vCPUs (Intel Xeon).", "LDA single points in our DFT code, with a search for lower electronic states and Berry phases (95 atoms): 1,351 s on 16 vCPUs (AMD EPYC).", "r²SCAN+rVV10 single points in our DFT code, with a search for lower electronic states (95 atoms): 187 s on 16 vCPUs (Intel Xeon).", "HSE06 single points in our DFT code, with a search for lower electronic states, 2 runs (95 atoms): 19 to 85 s each on one H100."]}